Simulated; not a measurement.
{"formula": "(H6IO6)(HSO4)", "space_group": "P-1", "property": "band gap under pressure", "method": {"name": "r²SCAN+rVV10, from cells of slightly less and more volume with the shape and atoms relaxed, at 0 K", "program": "dft", "known_error": "In our tests of r²SCAN on nine mostly stiff crystals without moments, the gap's dE/d ln V was on average 1.0 eV from the measured one and its dE/dP 7 meV per GPa, though a soft crystal's error per GPa can be many times that."}, "notes": ["Its molecules, chains or layers are only weakly bound to one another, so the modulus, and any slope per GPa, is rough.", "The slopes leave out spin–orbit coupling, which can change them.", "The remaining notes are on the crystal's structure and ground state.", "In a crystal of molecules, the gap in r²SCAN+rVV10 was typically 35 to 45% narrower than by G₀W₀ in our tests."], "caution": "Some of these results are doubtful; see the notes after them.", "values": {"gap_slope_with_pressure_meV_per_GPa": -25.6, "gap_slope_with_log_volume_eV": 0.38, "least_direct_gap_slope_with_log_volume_eV": 0.38, "hydrostatic_bulk_modulus_GPa": 14.7}, "structure": {"cell": {"a": 5.677, "b": 5.735, "c": 11.907, "alpha": 87.38, "beta": 86.91, "gamma": 74.36}, "sites": [["H", "2i", 0.0428, 0.3212, 0.3714], ["H", "2i", 0.0513, 0.2441, 0.1518], ["H", "2i", 0.1535, 0.1614, 0.6542], ["H", "2i", 0.2734, 0.6662, 0.094], ["H", "2i", 0.3533, 0.0708, 0.8974], ["H", "2i", 0.4218, 0.7869, 0.4444], ["H", "2i", 0.5103, 0.3144, 0.3592], ["S", "2i", 0.3667, 0.435, 0.7478], ["I", "1a", 0, 0, 0], ["I", "1b", 0, 0, 0.5], ["O", "2i", 0.0001, 0.8901, 0.3546], ["O", "2i", 0.1054, 0.6891, 0.0688], ["O", "2i", 0.116, 0.5892, 0.7422], ["O", "2i", 0.134, 0.2472, 0.4395], ["O", "2i", 0.1684, 0.13, 0.1019], ["O", "2i", 0.289, 0.9272, 0.9073], ["O", "2i", 0.324, 0.8013, 0.518], ["O", "2i", 0.4043, 0.2375, 0.6674], ["O", "2i", 0.4366, 0.3473, 0.8602], ["O", "2i", 0.4528, 0.4111, 0.2904]], "relaxed_in": "r²SCAN+rVV10", "starting_structure": "a measured one from the Crystallography Open Database"}, "ground_state": {"method": "r²SCAN+rVV10", "program": "dft", "energy_above_hull_meV_per_atom": 37, "band_gap_eV": 3.39, "band_gap_with_spin_orbit_eV": 3.4, "magnetic_order": "none"}, "notes_on_the_results": {"notes": ["With 2% less and more volume (steps of 0.02 in ln V), and the shape and atoms relaxed, the pressure changes by +0.32 and −0.27 GPa, which is a bulk modulus of 14.7 GPa. Each 1% of volume changes a by 0.20%, b by 0.46% and c by 0.43%, and the angles too.", "The r²SCAN+rVV10 gap changes by −8 meV when squeezed and by +7 meV when stretched, so dE/d ln V is 0.38 eV and dE/dP is −25.6 meV per GPa.", "The gap stays direct, so the least direct gap has nearly the same slope.", "A slope of under 1 eV in the volume is within the method's error, so even its sign is unsure.", "The remaining notes are on the crystal's structure and ground state.", "Its volume ends 5% smaller than in the measured structure from which it began. The calculation leaves out thermal and zero-point expansion."]}, "run_times": {"this_property": ["r²SCAN+rVV10 relaxation in a fixed cell, 11 runs (38 atoms, 112 k-points): from 18 s (4 steps) to 2.7 min (7 steps) on 16 vCPUs, summing to 12 min.", "r²SCAN+rVV10 single point with band energies, 3 runs (38 atoms, 24 k-points, bands at 55 k-points): 13 to 53 s each on 16 vCPUs (Intel Xeon), summing to 82 s.", "Together these used 3.4 vCPU-hours."]}}